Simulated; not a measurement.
{"formula": "Ti2CSb", "space_group": "P6_3/mmc", "property": "relaxed structure and formation energy", "method": {"name": "r²SCAN", "program": "dft", "known_error": "On compounds other than oxides and halides in our tests, it missed measured formation enthalpies by 0.06 eV per atom and volumes by 1.6% on average. Its competing phases and elements may have used any of our builds. Put on one zero, their energies agreed within 0.13 meV per atom in nine of ten, but about one magnetic run in fifty ended in another state."}, "notes": ["A learned potential took the relaxation's first steps, and DFT finished it. No distortion of lower symmetry was looked for, except any that an order of spins or orbitals brings, so the crystal may be unstable against one.", "The values with spin–orbit coupling rest on a further run, with no atom moved. All the others leave it out.", "The hull is built from a list of measured and predicted phases of these elements, in the same method. Most of those were relaxed by a learned potential and then loosely by DFT, which in a few left the potential's cell as it was.", "In our tests the cohesive energies of 22 transition metals missed by 0.4 eV per atom on average, and a compound carries its elements' errors in proportion.", "The states at the Fermi level are averaged over about 0.1 eV.", "The formation energy is relative to ω-Ti (lower in r²SCAN than its usual form), graphite and rhombohedral Sb.", "Our list of phases has no other structure of this formula, so none was compared."], "values": {"formation_energy_eV_per_atom": -0.773, "energy_above_hull_meV_per_atom": 8, "cohesive_energy_eV_per_atom": 5.65, "band_gap_eV": 0.0, "states_at_fermi_level_per_eV_per_atom": 0.64, "unenhanced_sommerfeld_coefficient_mJ_per_K2_per_mol_of_atoms": 1.52, "density_g_per_cm3": 6.38, "volume_Å3_per_atom": 14.92, "magnetic_order": "none", "formation_energy_with_spin_orbit_eV_per_atom": -0.772, "band_gap_with_spin_orbit_eV": 0.0, "states_at_fermi_level_with_spin_orbit_per_eV_per_atom": 0.65, "dimensions_of_bonding": 3, "is_polar": false, "nearest_neighbours_Å": {"Ti–C": 2.16, "Ti–Sb": 2.89}, "neighbours": {"Ti": "3 C at 2.16 Å, 9 Ti (3 at 2.86 and 6 at 3.24 Å) and 3 Sb at 2.89 Å", "C": "6 Ti at 2.16 Å [CTi₆ octahedron, angles 83 to 97°]", "Sb": "6 Ti at 2.89 Å and 6 Sb at 3.24 Å [anticuboctahedron]"}, "lowest_mixture_of_other_formulas": [{"formula": "Ti3C2Sb", "space_group": "P6_3/mmc", "share_of_atoms": 0.75, "formation_energy_eV_per_atom": -0.852, "structure_is_from": "OQMD"}, {"formula": "TiSb", "space_group": "P6_3/mmc", "share_of_atoms": 0.25, "formation_energy_eV_per_atom": -0.567, "structure_is_from": "the Materials Project"}], "energy_above_that_mixture_meV_per_atom": 8}, "structure": {"cell": {"a": 3.239, "c": 13.142}, "sites": [["Ti", "4f", "1/3", "2/3", 0.5824], ["C", "2a", 0, 0, 0], ["Sb", "2c", "1/3", "2/3", 0.25]], "relaxed_in": "r²SCAN", "before_relaxation": {"source": "a calculated one, made by putting other elements into a structure from the Materials Project or the Crystallography Open Database and relaxing it with the learned potential PET-OMat", "space_group": "P6_3/mmc", "cell": {"a": 3.263, "c": 13.102}, "sites": [["Ti", "4f", "1/3", "2/3", 0.5824], ["C", "2a", 0, 0, 0], ["Sb", "2c", "1/3", "2/3", 0.25]]}}, "notes_on_the_results": {"notes": ["Through its 3 C, Ti shares edges with 3 Ti, and corners with 9 Ti (Ti–C–Ti 97 to 180°). That count leaves out Sb.", "The relaxed crystal is itself among the listed phases, one from Alexandria.", "No lower state came from starting with parallel or opposed spins."]}, "run_times": {"relaxation_and_ground_state": ["The learned potential PET-MAD, first guess at the structure, which DFT may not use (8 atoms): 11 s on 4 vCPUs (AMD EPYC).", "r²SCAN single point, 9 runs (8 atoms): from 4 s (363 k-points, light settings) to 28 s (363 k-points, spin-polarised, light settings) on 4 vCPUs, summing to 85 s.", "r²SCAN single point (8 atoms, 900 k-points): 3 s on one H100 GPU.", "r²SCAN single point, 2 runs (16 atoms, 216 k-points, spin-polarised, light settings): 7 to 14 s each on 16 vCPUs (AMD EPYC).", "r²SCAN relaxation (8 atoms, 432 k-points, 6 steps): 7 s on 4 vCPUs (AMD EPYC 9R45).", "r²SCAN single point with band energies (8 atoms, 432 k-points, bands at 150 k-points): 8 s on 16 vCPUs (AMD EPYC).", "r²SCAN single point with density of states (8 atoms, 243 k-points, 1,944-point k-mesh for the density of states): 7 s on 4 vCPUs (AMD EPYC).", "r²SCAN+SOC single point with density of states (8 atoms, 243 k-points, 1,944-point k-mesh for the density of states): 45 s on 4 vCPUs (Intel Xeon Platinum 8259CL).", "Together these used 18 vCPU-minutes and 3 s of an H100."]}}